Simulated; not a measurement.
{"material": "amorphous Ti₈₆Te₁₄ oxide", "family": "optical oxide films and glasses", "design": {"base": "Ti", "second": "Te", "second_percent": 14, "third": null, "third_percent": 0, "fourth": null, "fourth_percent": 0}, "nominal_atomic_percent": {"O": 66.67, "Te": 4.67, "Ti": 28.67}, "method": "One cell of this glass, which learned potentials quenched from the melt and DFT then relaxed. One cell's values scatter about the glass's. Springs kept the hot anions from pairing. So fast a quench leaves more disorder than a real glass has, and the composition may really crystallise or unmix. VASP then calculated the cells in r²SCAN+rVV10 at one k-point, without spin. A cell counts as relaxed if no force is over 0.15 eV/Å. A learned potential proposes how the ions follow a strain or a field, and directions in which it slides are pinned. That can leave one cell's modulus a fifth too high. The moduli are Voigt's averages, an upper bound. Neighbours are counted within 1.32 times the cation's usual distance to its three nearest anions, and their means are over the cations. The mean bond length averages each kind of bond's median. The formation energy is from the elements' crystals and molecules, whose runs had their own cutoff and k-meshes, with no correction. The electrons' responses are plain r²SCAN's. The spectrum is of independent electrons on a finer mesh, with the empty bands raised by HSE06's shift. Tauc's line is fitted where α is 30,000 to 200,000 per cm, and no gap is given where it ends well below the cells' lowest transitions. The index is at 633 nm, from ε∞ in a finite field, with that spectrum's dispersion.", "check_against_measurements": {"summary": "Against measurements on dense films and bulk glasses of oxides and oxynitrides, this method's mean error, and its root-mean-square error in a change, were: density 1% low and 5% (45 cases); Young's modulus 18% low and 21% (29 cases); index 1% high and 3% (34 cases); dielectric constant κ 3% low and 37% (76 cases); Tauc gap 13% low and 23% (31 cases, and 1 with no value). Over amorphous materials of all sorts, they were 1% high and 2% for 50 bond lengths, and 1% high and 13% for 53 coordination numbers. No formation energy or thermal conductivity was compared.", "properties": {"density": {"bar": "met", "least_change_taken_as_resolved": "12%"}, "Young's modulus": {"bar": "missed, with an error in a change of 21% (23% among films), against a bar of 11% and 64% for predicting no change", "least_change_taken_as_resolved": "26%"}, "refractive index": {"bar": "missed, with an error in a change of 4.1% among films, against a bar of 3.5% and 19% for predicting no change", "least_change_taken_as_resolved": "7%"}, "dielectric constant κ": {"bar": "missed, with an error in a change of 37% (45% among films), against a bar of 15% and 90% for predicting no change", "least_change_taken_as_resolved": "57%"}, "Tauc gap": {"bar": "missed, with an error in a change of 23%, against a bar of 9% and 39% for predicting no change", "least_change_taken_as_resolved": "26%"}, "mean bond length": {"bar": "missed, with an error in a change of 2.7% among films, against a bar of 2% and 22% for predicting no change", "least_change_taken_as_resolved": "4%"}, "mean coordination number": {"bar": "missed, with an error in a change of 13% (15% among films), against a bar of 10% and 69% for predicting no change", "least_change_taken_as_resolved": "17%"}}}, "atoms_in_the_cell": {"O": 66, "Te": 5, "Ti": 28}, "density_g_per_cm3": 4.111, "youngs_modulus_gpa": 98.336, "mean_coordination": 5.242, "mean_bond_length_angstrom": 1.924, "formation_energy_ev_per_atom": -2.965, "bulk_modulus_gpa": 83.38, "shear_modulus_gpa": 37.722, "failures": [], "structure_from_the_learned_potential": {"cubic_cell_side_angstrom": 10.686, "positions_angstrom": {"O": [[7.252, 2.565, 3.087], [9.742, 3.782, 9.692], [9.226, 3.972, 4.058], [2.166, 9.292, 2.003], [4.345, 7.049, 2.348], [8.634, 1.661, 0.284], [3.323, 0.919, 0.847], [1.951, 4.796, 9.634], [6.925, 4.867, 4.936], [0.069, 1.986, 5.563], [1.203, 1.24, 2.582], [6.512, 8.458, 2.55], [4.573, 9.109, 0.822], [9.263, 9.862, 9.479], [1.982, 8.421, 8.137], [8.573, 10.353, 2.524], [0.147, 10.003, 4.423], [8.607, 10.52, 6.878], [7.689, 5.308, 7.371], [7.946, 4.4, 1.158], [0.444, 6.001, 8.227], [3.71, 1.261, 3.572], [3.815, 0.315, 8.28], [5.646, 7.093, 5.173], [2.081, 6.266, 2.165], [4.367, 9.303, 6.135], [5.029, 4.226, 6.834], [4.23, 9.526, 3.749], [10.325, 8.097, 2.572], [6.397, 10.165, 7.611], [3.806, 2.721, 9.534], [0.784, 3.948, 2.881], [5.91, 2.826, 0.482], [9.446, 6.427, 5.656], [7.704, 7.569, 7.17], [3.145, 3.488, 2.173], [3.09, 7.201, 10.248], [10.271, 5.677, 1.253], [5.285, 6.783, 7.757], [6.801, 8.407, 9.314], [5.794, 4.842, 2.483], [8.396, 8.228, 0.914], [2.933, 6.056, 7.18], [7.782, 2.701, 6.659], [6.381, 2.082, 8.524], [1.434, 2.605, 7.968], [6.328, 4.668, 9.308], [5.305, 1.547, 6.072], [8.184, 6.365, 3.314], [6.266, 6.617, 0.127], [8.483, 1.216, 4.915], [10.65, 10.497, 1.015], [1.255, 2.588, 0.198], [5.832, 0.508, 2.216], [4.162, 4.931, 0.563], [0.522, 10.6, 7.246], [9.934, 8.282, 7.674], [6.967, 10.231, 0.21], [0.424, 7.964, 10.213], [3.712, 5.235, 4.493], [1.452, 0.107, 9.509], [8.773, 6.509, 9.431], [2.655, 0.847, 5.981], [7.786, 8.442, 4.675], [10.069, 4.211, 6.985], [6.368, 10.548, 4.736]], "Te": [[9.482, 3.29, 0.82], [0.426, 5.794, 2.981], [2.138, 2.568, 3.564], [5.271, 1.526, 9.972], [4.675, 9.301, 7.987]], "Ti": [[8.697, 10.521, 0.484], [3.141, 7.804, 1.242], [8.167, 9.161, 8.069], [7.485, 4.375, 3.301], [4.207, 10.595, 2.151], [0.487, 9.733, 2.633], [4.426, 5.801, 6.213], [6.353, 8.456, 0.549], [0.46, 9.241, 8.755], [9.332, 3.125, 5.603], [2.875, 3.688, 0.07], [2.031, 0.939, 7.725], [6.024, 4.697, 0.523], [5.792, 8.681, 4.287], [0.456, 4.045, 8.513], [9.679, 7.113, 0.162], [6.555, 3.797, 7.662], [7.635, 6.553, 5.338], [4.192, 0.391, 5.183], [2.16, 6.667, 8.717], [9.442, 6.357, 7.447], [8.385, 8.142, 2.953], [10.115, 0.289, 5.728], [6.738, 6.545, 8.77], [3.993, 5.287, 2.718], [1.524, 0.863, 0.529], [7.345, 0.793, 3.333], [7.006, 0.95, 6.367]]}}, "structure_relaxed_by_dft": {"cubic_cell_side_angstrom": 10.702, "positions_angstrom": {"O": [[7.359, 2.587, 3.047], [9.753, 3.8, 9.736], [9.247, 4.018, 4.122], [2.165, 9.269, 2.027], [4.37, 7.041, 2.32], [8.628, 1.669, 0.274], [3.314, 0.893, 0.845], [1.98, 4.801, 9.617], [6.888, 4.884, 4.934], [0.073, 1.994, 5.597], [1.21, 1.248, 2.567], [6.522, 8.46, 2.572], [4.583, 9.119, 0.84], [9.264, 9.891, 9.502], [1.962, 8.417, 8.165], [8.572, 10.375, 2.528], [0.147, 10.058, 4.435], [8.609, 10.551, 6.906], [7.68, 5.334, 7.323], [7.971, 4.425, 1.143], [0.46, 6.016, 8.251], [3.694, 1.252, 3.569], [3.794, 0.279, 8.305], [5.639, 7.114, 5.193], [2.099, 6.234, 2.122], [4.405, 9.343, 6.141], [5.005, 4.227, 6.84], [4.264, 9.552, 3.741], [10.324, 8.125, 2.616], [6.395, 10.187, 7.652], [3.832, 2.712, 9.55], [0.781, 3.941, 2.84], [5.946, 2.823, 0.46], [9.447, 6.458, 5.677], [7.687, 7.59, 7.187], [3.16, 3.47, 2.172], [3.1, 7.2, 10.245], [10.299, 5.694, 1.256], [5.259, 6.767, 7.786], [6.815, 8.419, 9.341], [5.825, 4.839, 2.462], [8.405, 8.23, 0.932], [2.904, 6.078, 7.097], [7.761, 2.724, 6.636], [6.389, 2.092, 8.51], [1.421, 2.604, 8.002], [6.372, 4.671, 9.303], [5.304, 1.544, 6.089], [8.2, 6.357, 3.308], [6.27, 6.619, 0.12], [8.497, 1.226, 4.938], [10.665, 10.499, 1.028], [1.263, 2.604, 0.184], [5.848, 0.539, 2.246], [4.191, 4.92, 0.551], [0.518, 10.604, 7.266], [9.922, 8.299, 7.714], [6.978, 10.231, 0.24], [0.387, 7.991, 10.261], [3.745, 5.234, 4.466], [1.429, 0.105, 9.528], [8.775, 6.51, 9.417], [2.656, 0.849, 6.001], [7.799, 8.437, 4.703], [10.068, 4.231, 7.042], [6.403, 10.575, 4.756]], "Te": [[9.476, 3.283, 0.829], [0.459, 5.783, 2.962], [2.144, 2.57, 3.548], [5.306, 1.541, 9.968], [4.688, 9.321, 7.998]], "Ti": [[8.71, 10.542, 0.497], [3.145, 7.797, 1.23], [8.175, 9.183, 8.097], [7.503, 4.413, 3.315], [4.234, 10.606, 2.149], [0.493, 9.744, 2.647], [4.424, 5.799, 6.178], [6.365, 8.455, 0.575], [0.452, 9.248, 8.8], [9.349, 3.137, 5.645], [2.891, 3.697, 0.056], [2.015, 0.928, 7.741], [6.068, 4.703, 0.496], [5.816, 8.715, 4.331], [0.462, 4.045, 8.557], [9.664, 7.104, 0.153], [6.546, 3.815, 7.648], [7.629, 6.559, 5.396], [4.19, 0.401, 5.192], [2.198, 6.657, 8.688], [9.466, 6.354, 7.472], [8.394, 8.134, 2.975], [10.122, 0.3, 5.752], [6.734, 6.566, 8.763], [4.02, 5.285, 2.684], [1.519, 0.873, 0.535], [7.372, 0.816, 3.336], [7.017, 0.953, 6.376]]}}, "run_times": ["melt and quench on the learned potential PET-MAD-S 1.6 (with VASP's single points, to correct its pressure), 6 runs (99 to 102 atoms): 6,008 to 8,518 s each on 4 vCPUs (AMD EPYC, Intel Xeon).", "r²SCAN+rVV10 relaxation in VASP, 6 runs (99 to 102 atoms): 580 to 1,631 s each on 16 vCPUs (AMD EPYC, Intel Xeon).", "r²SCAN response to a field in VASP, 4 runs (99 to 102 atoms): 1,293 to 2,056 s each on 16 vCPUs (AMD EPYC, Intel Xeon).", "r²SCAN+rVV10 force constants in VASP, 4 runs (99 to 102 atoms): 550 to 720 s each on 16 vCPUs (AMD EPYC).", "r²SCAN+rVV10 elastic constants in VASP, 6 runs (99 to 102 atoms): 1,005 to 2,178 s each on 16 vCPUs (AMD EPYC, Intel Xeon).", "HSE06 levels in VASP, 4 runs (99 to 102 atoms): 255 to 362 s each on 16 vCPUs (AMD EPYC).", "r²SCAN optical spectrum in VASP, 4 runs (99 to 102 atoms): 636 to 1,373 s each on 16 vCPUs (AMD EPYC)."]}